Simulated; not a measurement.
{"formula": "Ta6Nb5Al", "space_group": "Immm", "property": "relaxed structure and formation energy", "method": {"name": "r²SCAN", "program": "dft", "known_error": "On alloys and other crystals with few anions or none in our tests, it missed measured formation enthalpies by 0.05 eV per atom and volumes by 1.5% on average. Its competing phases and elements may have used any of our builds. Put on one zero, their energies agreed within 0.13 meV per atom in nine of ten, but about one magnetic run in fifty ended in another state."}, "notes": ["A learned potential took the relaxation's first steps, and DFT finished it. No distortion of lower symmetry was looked for, except any that an order of spins or orbitals brings, so the crystal may be unstable against one.", "The values with spin–orbit coupling rest on a further run, with no atom moved. All the others leave it out.", "The hull is built from a list of measured and predicted phases of these elements, in the same method. Most of those were relaxed by a learned potential and then loosely by DFT, which in a few left the potential's cell as it was.", "In our tests the cohesive energies of 22 transition metals missed by 0.4 eV per atom on average, and a compound carries its elements' errors in proportion.", "The states at the Fermi level are averaged over about 0.1 eV.", "A label such as Ta1 counts that element's sites, in the structure's order.", "The formation energy is relative to bcc Ta, bcc Nb and fcc Al.", "Our list of phases has no other structure of this formula, so none was compared."], "structure": {"cell": {"a": 4.648, "b": 9.342, "c": 9.855}, "sites": [["Ta", "4g", 0, 0.2566, 0], ["Ta", "8l", 0, 0.2486, 0.3335], ["Nb", "2b", 0, 0.5, 0.5], ["Nb", "4i", 0, 0, 0.1686], ["Nb", "4j", 0.5, 0, 0.3297], ["Al", "2c", 0.5, 0.5, 0]], "relaxed_in": "r²SCAN", "before_relaxation": {"source": "a calculated one from the Alexandria database", "space_group": "Immm", "cell": {"a": 4.666, "b": 9.381, "c": 9.9}, "sites": [["Ta", "4g", 0, 0.2565, 0], ["Ta", "8l", 0, 0.2487, 0.3337], ["Nb", "2b", 0, 0.5, 0.5], ["Nb", "4i", 0, 0, 0.169], ["Nb", "4j", 0.5, 0, 0.3296], ["Al", "2c", 0.5, 0.5, 0]]}}, "values": {"formation_energy_eV_per_atom": -0.034, "energy_above_hull_meV_per_atom": 61, "cohesive_energy_eV_per_atom": 6.99, "band_gap_eV": 0.0, "states_at_fermi_level_per_eV_per_atom": 1.12, "unenhanced_sommerfeld_coefficient_mJ_per_K2_per_mol_of_atoms": 2.64, "density_g_per_cm3": 12.24, "volume_Å3_per_atom": 17.83, "magnetic_order": "none", "formation_energy_with_spin_orbit_eV_per_atom": -0.036, "band_gap_with_spin_orbit_eV": 0.0, "states_at_fermi_level_with_spin_orbit_per_eV_per_atom": 1.15, "dimensions_of_bonding": 3, "is_polar": false, "nearest_neighbours_Å": {"Nb–Nb": 2.81, "Ta–Nb": 2.83, "Ta–Al": 2.84}, "neighbours": {"Ta1": "6 Nb (2 at 2.83, 2 at 2.92 and 2 at 3.34 Å), 6 Ta (4 at 2.85 and 2 at 3.29 Å) and 2 Al at 3.25 Å", "Ta2": "7 Nb (3 at 2.83 to 2.87 and 4 at 3.29 to 3.30 Å), 1 Al at 2.84 Å and 6 Ta (4 at 2.85, 1 at 3.28 and 1 at 3.29 Å)", "Nb1": "6 Nb (4 at 2.86 and 2 at 3.25 Å) and 8 Ta (4 at 2.87 and 4 at 3.34 Å)", "Nb2": "5 Nb (2 at 2.81, 2 at 2.86 and 1 at 3.32 Å), 8 Ta (2 at 2.83, 2 at 2.92 and 4 at 3.30 Å) and 1 Al at 3.27 Å", "Nb3": "4 Nb (2 at 2.81, 1 at 3.25 and 1 at 3.36 Å), 8 Ta (2 at 2.83, 2 at 2.85 and 4 at 3.29 Å) and 2 Al at 2.87 Å", "Al": "8 Ta (4 at 2.84 and 4 at 3.25 Å) and 6 Nb (4 at 2.87 and 2 at 3.27 Å)"}, "lowest_mixture_of_other_formulas": [{"formula": "Ta9Nb5Al2", "space_group": "P1", "share_of_atoms": 0.667, "formation_energy_eV_per_atom": -0.139, "structure_is_from": "our own calculations"}, {"formula": "Ta2Nb3", "space_group": "C2/m", "share_of_atoms": 0.294, "formation_energy_eV_per_atom": -0.005, "structure_is_by_analogy": true}, {"formula": "Ta3Nb13", "space_group": "Amm2", "share_of_atoms": 0.039, "formation_energy_eV_per_atom": -0.003, "structure_is_from": "Alexandria"}], "energy_above_that_mixture_meV_per_atom": 61}, "notes_on_the_results": {"notes": ["No lower state came from starting with parallel or opposed spins."]}, "run_times": {"relaxation_and_ground_state": ["The learned potential PET-MAD, first guess at the structure, which DFT may not use (12 atoms): 16 s on 4 vCPUs (AMD EPYC).", "r²SCAN single point, 17 runs (12 atoms): from 10 s (144 k-points, light settings) to 25 s (144 k-points, spin-polarised, light settings) on 4 vCPUs (AMD EPYC), summing to 5.1 min.", "r²SCAN single point, 4 runs: from 8 s (12 atoms, 432 k-points) to 18 s (24 atoms, 72 k-points, spin-polarised, light settings) on 16 vCPUs (AMD EPYC), summing to 55 s.", "r²SCAN relaxation, 2 runs (12 atoms, 7 steps): 13 s (180 k-points) and 17 s (432 k-points) on 16 vCPUs (AMD EPYC).", "r²SCAN single point with band energies (12 atoms, 288 k-points, bands at 204 k-points): 16 s on 16 vCPUs (AMD EPYC).", "r²SCAN single point with density of states (12 atoms, 81 k-points, 648-point k-mesh for the density of states): 12 s on 16 vCPUs (AMD EPYC).", "r²SCAN+SOC single point with density of states (12 atoms, 81 k-points, 648-point k-mesh for the density of states): 25 s on 16 vCPUs (AMD EPYC).", "Together these used 58 vCPU-minutes."]}}